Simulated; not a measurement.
{"formula": "LiGe3SbTe5", "space_group": "R3m", "property": "Bader charges", "method": {"name": "r²SCAN+rVV10, with Bader's analysis of the density", "program": "our DFT code", "known_error": "In our tests on over 100 crystals, our DFT code's and VASP's mean charges of an element differed by 0.01 e in the median, and by about 0.3 e at most, in perchlorates, where our DFT code's match a calculation with all the electrons."}, "notes": ["Sites are numbered by element in the order of the structure's list, and are given only where an element's atoms differ by 0.05 e or more.", "A Bader charge is not an oxidation state: in a salt it's usually smaller, and in an alloy it also counts how the atoms share the space.", "Our own script averages the atoms' charges, and gives any maximum of the density on a bond between two like atoms of a non-metal or metalloid to those atoms.", "The values leave out spin–orbit coupling.", "The remaining notes are on the crystal's structure and ground state.", "Without spin–orbit coupling, a narrow gap in r²SCAN+rVV10 of a compound of Sb, Te, Hg or Tl can be too wide as well as too narrow.", "With spin–orbit coupling a gap in r²SCAN+rVV10 is usually too narrow, so it needn't be nearer the real one than the gap without."], "values": {"mean_charges_e": {"Li": 0.89, "Ge": 0.43, "Sb": 0.65, "Te": -0.57}, "charges_of_unlike_sites_e": {"Te1": -0.42, "Te2": -0.84, "Te3": -0.41, "Te4": -0.72, "Te5": -0.44}, "mean_basin_volumes_Å3": {"Li": 4.2, "Ge": 20.7, "Sb": 24.7, "Te": 36.5}}, "structure": {"cell": {"a": 4.221, "c": 53.179}, "sites": [["Li", "3a", 0, 0, 0], ["Ge", "3a", 0, 0, 0.1959], ["Ge", "3a", 0, 0, 0.397], ["Ge", "3a", 0, 0, 0.7962], ["Sb", "3a", 0, 0, 0.6009], ["Te", "3a", 0, 0, 0.1018], ["Te", "3a", 0, 0, 0.3032], ["Te", "3a", 0, 0, 0.5013], ["Te", "3a", 0, 0, 0.7025], ["Te", "3a", 0, 0, 0.9003]], "relaxed_in": "r²SCAN+rVV10", "starting_structure": "a calculated one from the Materials Project"}, "ground_state": {"method": "r²SCAN+rVV10", "program": "our DFT code", "energy_above_hull_meV_per_atom": 33, "magnetic_order": "none"}, "run_times": {"this_property": ["Our DFT code, r²SCAN+rVV10 single point with Bader charges (10 atoms, 169 k-points): 51 s on 4 vCPUs (Intel Xeon)."]}}